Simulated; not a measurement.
{"step": "Al(CH3)2Cl2* → Al(CH3)Cl2* + CH3*", "face": "θ-CuAl₂(001)", "about": "Part of a network of reactions for the thermal atomic layer deposition of CuAl2 on itself. The slab was cut from the crystal at rev-vdW-DF2's lattice (a = 6.044, c = 4.870 Å), and is 7.1 Å thick, with its lowest 55% of atoms held and Al outermost. In rev-vdW-DF2 it had the lowest surface energy of 29 endings of 9 low-index faces that aren't polar, each in its smallest cell, at chemical potentials midway between those of the film's equilibria with its two neighbouring solids. In rev-vdW-DF2's tests of this slab with Cl, CO and an adatom, a finer k-mesh than the energies' moved an energy of adsorption by up to 0.07 eV (5.8%), a wider cell (where the site was the same) by 0.02 eV (1.8%), and more held layers by 0.10 eV (8.0%), where the percentages are of those energies' mean size. The film is taken to be this form of the crystal, though it may grow in another, or be amorphous.", "method": "Plane-wave PAW DFT in our DFT code. rev-vdW-DF2 made the structures and vibrations, from starts that learned potentials proposed, and r²SCAN+rVV10, optB88-vdW and RPBE are single points on those structures. optB88-vdW is close kin to rev-vdW-DF2, so their agreement shows little, and RPBE has no dispersion, so it binds large fragments too weakly. A star marks what is adsorbed. Each fragment is alone in its cell on a clean face, where a film that grows is crowded and rough. Energies are electronic, with no zero-point energy unless they say so. The slab is Al64Cu24, with its lowest 48 atoms held, in a cell of 1.46 nm² by 27.5 Å, with a dipole correction. Its k-mesh is 3×3 for structures and 3×3 for energies, which are extrapolated from a Gaussian smearing of 0.2 eV. Each energy had a search for lower electronic states. rev-vdW-DF2's also tested for a magnet, and the other methods have spin only where it found one. Wavenumbers are with the slab held still, so by the reduced mass the stretch of a bond to one of its atoms is too low, by up to about half where that atom is much the lighter. Reactants and products are each at their lowest found, and apart, from runs that aren't among those timed here. Atoms count as bonded within 1.22 times the sum of their covalent radii plus 0.1 Å, and hollows of different stacking aren't told apart.", "search": "The learned potential PET-MAD began 18 scans and 40 guesses with the bonds half made, and refined the lowest, which it also tried at 24 other places. Another learned potential climbed from 32 copies of the lowest tops. DFT tried 3 of the lowest paths, and a lower one may exist. Moves between sites and conformers are taken to be faster than the step. One calculator jumped between all these structures, which is the likely cause of any warning on its trajectory's energy.", "known_errors": ["Against 15 barriers of small molecules on Ru, Rh, Ir and NiAl, derived from measurements (three are those of functionals that match molecular beams, one of them RPBE), the mean absolute error was 0.41 eV (46% of the mean size) in rev-vdW-DF2, 0.50 (55%) in r²SCAN+rVV10, 0.35 (39%) in optB88-vdW and 0.16 (18%) in RPBE. On average rev-vdW-DF2 put the 7 from the gas 0.56 eV (77%) too low, the 5 splittings on the surface 0.29 eV (31%) too low and the 3 recombinations 0.28 eV (22%) too high. In rev-vdW-DF2, 29 differences between them of over 0.2 eV (0.87 on average) were 58% off, and 86% had the right sign. So rev-vdW-DF2 missed our pass mark (0.2 eV and 25%, with differences under 50% off and 85% right in sign). RPBE met it. Trends between faces are barely tested. No measured case had a halogen, a precursor or a large ligand, or was on Mo or a silicide.", "In all 26 whole reactions that were checked against tabulated enthalpies (of metal halides, carbonyls and RuO₄), all four methods put the way from the gaseous precursor to the film too far uphill, by a mean 1.6 to 1.9 eV a molecule (47% to 57% of the mean size). Their spread doesn't show this error, and how it's shared among the steps is unknown.", "A random 162 steps were searched again on PET-MAD alone, about three times as hard and from another seed. In rev-vdW-DF2 its top was over 0.1 eV lower (about 14% of a typical barrier) in 24, and that much higher in 11. Only 10 of the lower ones were converged saddles that lead to the products, and those were at most 0.5 eV lower.", "As a test of the program alone, VASP made r²SCAN+rVV10 single points on the same structures for 1099 steps of smaller fragments without spin. Its barriers differed from our DFT code's by a mean 0.004 eV (0.6% of their mean size), and by at most 0.03."], "outcome": "The top is a saddle that was converged on DFT's forces, with a negative curvature along its mode. DFT relaxations from its two sides gave the structures before and after it. Those could stop at 0.05 eV/Å, so either may be a shelf and no true minimum.", "top_above_the_reactants_eV": {"rev-vdW-DF2": 0.62, "r²SCAN+rVV10": 0.7, "optB88-vdW": 0.64, "RPBE": 0.62, "range": "0.08 eV, 12% of their mean size (0.08 eV without RPBE)"}, "reaction_energy_eV": {"rev-vdW-DF2": -0.17, "r²SCAN+rVV10": -0.03, "optB88-vdW": -0.21, "RPBE": -0.39, "range": "0.36 eV, 180% of their mean size (0.18 eV without RPBE)", "signs": "too near zero to tell"}, "rates": {"about": "By transition-state theory, at kT/h over the highest in free energy of the top and the two sides, with no tunnelling, diffusion or count of equivalent paths. Where two fragments meet, a constant is per site, and is to be multiplied by both coverages. The adsorbate's atoms vibrate harmonically on a rigid slab, with imaginary modes and those under 50 cm⁻¹ raised to that, which understates the entropy of what is loosely bound.", "°C": [200, 300, 400], "forward": {"rev-vdW-DF2_zero_point_change_to_the_top_eV": 0.0, "rev-vdW-DF2_prefactor_over_the_top_at_300_°C_per_s": "6.9e+11", "log10_rate_constant_per_s": {"rev-vdW-DF2": [5.2, 6.4, 7.2], "r²SCAN+rVV10": [4.3, 5.6, 6.5], "optB88-vdW": [5.0, 6.2, 7.0], "RPBE": [5.2, 6.4, 7.2], "range": [0.9, 0.8, 0.7], "range_without_RPBE": [0.9, 0.8, 0.7]}}, "backward": {"rev-vdW-DF2_zero_point_change_to_the_top_eV": 0.01, "rev-vdW-DF2_prefactor_over_the_top_at_300_°C_per_s": "5.5e+11", "log10_rate_constant_per_s": {"rev-vdW-DF2": [3.3, 4.8, 5.8], "r²SCAN+rVV10": [3.8, 5.2, 6.1], "optB88-vdW": [2.6, 4.2, 5.3], "RPBE": [0.9, 2.8, 4.1], "range": [2.9, 2.4, 2.0], "range_without_RPBE": [1.2, 1.0, 0.8]}}}, "in_rev-vdW-DF2": {"apart": {"Al(CH3)2Cl2*": "Al to 2 Al; Cl to 1 Al (×2)", "Al(CH3)Cl2*": "Al to 1 Al; Cl to 1 Al (×2)", "CH3*": "C to 1 Al"}, "along_the_path": {"before": {"eV_against_the_top_on_the_structures_mesh": -0.02, "parting_Al1–C2_Å": 2.27, "bonded": "Al to 2 Al; C to 1 Al; Cl to 1 Al (×2)"}, "top": {"eV_against_the_top_on_the_structures_mesh": 0.0, "parting_Al1–C2_Å": 2.59, "bonded": "Al to 2 Al; C to 1 Al; Cl to 1 Al (×2)"}, "after": {"eV_against_the_top_on_the_structures_mesh": -0.72, "parting_Al1–C2_Å": 3.76, "bonded": "Al to 1 Al; C to 1 Al; Cl to 1 Al (×2)"}}, "at_the_top": {"bonds_to_the_slab_Å": {"Al1–Al(s)": [2.71, 2.77], "C2–Al(s)": [2.08], "Cl10–Al(s)": [2.67], "Cl11–Al(s)": [2.44]}, "own_bonds_Å": {"Al1–C6": 1.96, "Al1–Cl10": 2.3, "Al1–Cl11": 2.33}, "bader_charge_e": -1.48, "bader_charges_e": {"Al1": 1.7, "C2": -0.74, "C6": -0.7, "Cl10": -0.86, "Cl11": -0.86}, "work_function_eV": {"clean": 4.06, "with_it": 4.25}, "largest_move_of_a_slab_atom_Å": 0.53, "wavenumbers_cm-1": "15i 46 48 75 78 92 118 132 156 166 220 228 276 294 304 399 602 628 637 647 708 1180 1201 1367 1386 1401 1408 2904 2931 2968 2997 3007 3031", "structure_Å": "Al1 0.00 0.00 2.54; C2 -1.79 -1.87 2.37; H3 -2.79 -1.48 2.60; H4 -1.86 -2.96 2.25; H5 -1.19 -1.76 3.29; C6 -0.98 0.64 4.12; H7 -0.66 0.08 5.02; H8 -0.76 1.70 4.29; H9 -2.07 0.52 4.02; Cl10 1.66 1.58 2.39; Cl11 1.50 -1.77 2.67; Al(s) -1.30 -1.26 0.44; Al(s) 0.70 0.76 0.04; Al(s) 1.82 -2.12 0.28"}}, "run_times": ["a search for a fragment's poses with the learned potential PET-MAD (99 atoms): 632 s on 16 vCPUs (AMD EPYC).", "a search for a step's saddles with the learned potential PET-MAD (99 atoms): 1,088 s on 16 vCPUs (AMD EPYC).", "rev-vdW-DF2 search for a saddle and its ends in our DFT code, with the learned potential PET-MAD choosing the steps, 2 runs (99 atoms): 841 to 1,322 s each on 16 vCPUs (AMD EPYC).", "rev-vdW-DF2 relaxation of a slab in our DFT code (88 atoms): 45 s on 16 vCPUs (AMD EPYC).", "rev-vdW-DF2 single point on a slab in our DFT code, with a search for lower electronic states, 3 runs (88 to 99 atoms): 40 to 546 s each on 16 vCPUs (AMD EPYC).", "r²SCAN+rVV10 single point on a slab in our DFT code, with a search for lower electronic states, 2 runs (88 to 99 atoms): 124 to 188 s each on 16 vCPUs (AMD EPYC).", "optB88-vdW single point on a slab in our DFT code, with a search for lower electronic states, 2 runs (88 to 99 atoms): 56 to 78 s each on 16 vCPUs (AMD EPYC).", "RPBE single point on a slab in our DFT code, with a search for lower electronic states, 2 runs (88 to 99 atoms): 32 to 41 s each on 16 vCPUs (AMD EPYC).", "searches for saddles and their ends with a learned potential, and not DFT (99 atoms): 28 s on one shared H100.", "rev-vdW-DF2 force constants of an adsorbate by finite differences in our DFT code, 2 runs (99 atoms): 904 to 1,273 s each on 16 vCPUs (AMD EPYC)."]}